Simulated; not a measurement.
{"material": "Rh(111) on HfSi₂(101) (C49 structure)", "family": "metal films on ceramics with which they would react", "design": {"metal": "Rh(111)", "substrate": "HfSi2(101)"}, "interface": "Rh(111) on HfSi₂(101) (C49 structure)", "metal_structure": "fcc", "model": "A clean film on a clean face, at 0 K. It is strained to a common cell with at least six of its atoms to a layer, and never to a smaller one or a multiple of that, even where the two lattices match, so it usually meets the face at many different sites. The work of adhesion is the work to part them, or twice the metal's surface energy if that is less. The contact angle follows from it by the Young–Dupré equation.", "method": "r²SCAN+rVV10 with PAW at 450 eV, in the DFT code. The learned potential PET-MAD searched for the face's reconstruction and the film's placing, and DFT relaxed the lowest that it found, with the ceramic's lower half held and the film's outer layers rigid. There is no dipole correction. Each material's crystal and surface energy, and an insulator's band edges, were calculated once beforehand, and aren't among this design's timed runs.", "check_against_measurements": {"summary": "This method failed its check. On 45 pairs that would react, changes in the work of adhesion were 1.3 J/m² from those of liquid drops, mostly read at second hand, where 0.45 was allowed and predicting none gives 0.94. Under half of the large changes had the right sign. The drops' works were divided by 0.78, for temperature. A real drop lies on the products of its reaction, while this film lies on the unreacted crystal. The angle was not scored, and the height and any barrier are unchecked.", "properties": {}}, "caution": "Some of these results are doubtful; see the notes after them.", "work_of_adhesion_J_per_m2": 4.61, "work_to_part_J_per_m2": 4.61, "work_to_part_before_sides_relax_J_per_m2": 5.87, "work_to_part_by_PET_MAD_J_per_m2": 4.08, "given_back_as_sides_relax_J_per_m2": {"film": 0.82, "ceramic": 0.44}, "contact_angle_degrees": 43, "metal_surface_energy_J_per_m2": 2.67, "ceramic_surface_energy_mean_of_both_faces_J_per_m2": 1.95, "first_layer_above_highest_ceramic_atom_angstrom": 1.6, "first_layer_to_nearest_ceramic_atom": {"Rh–Hf": {"least_angstrom": 2.5, "mean_angstrom": 2.99, "film_atoms": 12, "film_atoms_near_the_least": 7, "near_means_within_angstrom": 0.35}, "Rh–Si": {"least_angstrom": 2.29, "mean_angstrom": 2.48, "film_atoms": 12, "film_atoms_near_the_least": 11, "near_means_within_angstrom": 0.35}}, "in_the_top_angstrom_of_a_cell_of_the_bare_face": "4 Si and 2 Hf", "area_angstrom2": 74.9, "film_principal_strains": [0.0437, -0.0382], "angle_as_laid_between_film_shortest_in_plane_bond_and_face_shortest_repeat_degrees": 0.0, "k_mesh": [5, 2, 1], "crystals": ["HfSi₂ is indexed in Cmcm, with a = 3.652 Å, b = 14.527 Å, c = 3.636 Å, as DFT relaxed it. It started from the Crystallography Open Database's entry 1538646, which PET-MAD relaxed first."], "structure_relaxed_by_PET_MAD": {"cell_angstrom": [[5.153, 0.0, 0.0], [0.0, 14.527, 0.0], [0.0, 0.0, 27.302]], "elements": ["Hf", "Hf", "Si", "Si", "Si", "Si", "Hf", "Si", "Si", "Hf", "Si", "Si", "Hf", "Hf", "Si", "Si", "Si", "Si", "Hf", "Hf", "Si", "Si", "Si", "Si", "Hf", "Hf", "Si", "Si", "Si", "Si", "Hf", "Hf", "Si", "Si", "Si", "Si", "Hf", "Si", "Si", "Hf", "Si", "Si", "Rh", "Rh", "Rh", "Rh", "Rh", "Rh", "Rh", "Rh", "Rh", "Rh", "Rh", "Rh", "Rh", "Rh", "Rh", "Rh", "Rh", "Rh", "Rh", "Rh", "Rh", "Rh", "Rh", "Rh", "Rh", "Rh", "Rh", "Rh", "Rh", "Rh", "Rh", "Rh", "Rh", "Rh", "Rh", "Rh", "Rh", "Rh", "Rh", "Rh", "Rh", "Rh", "Rh", "Rh", "Rh", "Rh", "Rh", "Rh"], "positions_angstrom": [[0.655, 8.735, 5.807], [3.231, 13.056, 5.807], [0.662, 13.846, 5.5], [3.239, 7.946, 5.5], [0.725, 3.735, 5.818], [3.301, 3.53, 5.82], [1.899, 1.503, 6.955], [1.894, 6.382, 6.636], [1.949, 10.889, 6.901], [4.474, 5.761, 6.955], [4.47, 0.881, 6.636], [4.525, 10.902, 6.9], [3.26, 8.751, 8.207], [0.684, 13.039, 8.206], [3.286, 13.832, 8.241], [0.71, 7.957, 8.241], [3.227, 3.634, 8.236], [0.65, 3.629, 8.235], [4.534, 1.532, 9.508], [1.958, 5.732, 9.508], [4.534, 6.486, 9.508], [1.958, 0.777, 9.508], [4.534, 10.891, 9.508], [1.958, 10.899, 9.508], [0.587, 8.748, 10.805], [3.179, 13.063, 10.811], [0.553, 13.974, 10.746], [3.115, 7.815, 10.794], [0.685, 3.598, 10.882], [3.239, 3.6, 10.885], [1.959, 1.412, 12.226], [4.544, 5.753, 12.142], [2.079, 6.052, 13.211], [4.521, 1.199, 13.273], [1.992, 10.909, 11.982], [4.394, 10.896, 11.977], [3.191, 8.775, 13.188], [3.16, 13.379, 13.541], [3.296, 3.611, 13.367], [0.597, 13.017, 13.097], [0.58, 7.896, 13.394], [0.644, 3.583, 13.342], [4.489, 12.41, 15.289], [7.058, 12.372, 15.274], [5.851, 14.875, 15.044], [4.543, 17.309, 15.218], [8.39, 14.969, 15.225], [7.115, 17.297, 15.113], [5.81, 19.788, 15.029], [4.49, 22.159, 15.29], [8.415, 19.78, 15.148], [7.093, 22.178, 15.271], [5.78, 10.235, 13.815], [8.378, 10.104, 15.367], [4.533, 10.888, 17.478], [7.08, 10.885, 17.488], [5.8, 13.316, 17.435], [4.525, 15.722, 17.458], [8.374, 13.337, 17.474], [7.089, 15.745, 17.435], [5.815, 18.166, 17.436], [4.522, 20.55, 17.447], [8.383, 18.153, 17.448], [7.097, 20.547, 17.441], [5.798, 23.007, 17.442], [8.377, 23.026, 17.473], [4.517, 9.318, 19.614], [7.094, 9.318, 19.614], [5.805, 11.739, 19.614], [4.517, 14.16, 19.614], [8.382, 11.739, 19.614], [7.094, 14.16, 19.614], [5.805, 16.581, 19.614], [4.517, 19.002, 19.614], [8.382, 16.581, 19.614], [7.094, 19.002, 19.614], [5.805, 21.424, 19.614], [8.382, 21.424, 19.614], [4.517, 12.546, 21.802], [7.094, 12.546, 21.802], [5.805, 14.967, 21.802], [4.517, 17.388, 21.802], [8.382, 14.967, 21.802], [7.094, 17.388, 21.802], [5.805, 19.81, 21.802], [4.517, 22.231, 21.802], [8.382, 19.81, 21.802], [7.094, 22.231, 21.802], [5.805, 10.125, 21.802], [8.382, 10.125, 21.802]]}, "structure_relaxed_by_DFT": {"cell_angstrom": [[5.153, 0.0, 0.0], [0.0, 14.527, 0.0], [0.0, 0.0, 27.302]], "elements": ["Hf", "Hf", "Si", "Si", "Si", "Si", "Hf", "Si", "Si", "Hf", "Si", "Si", "Hf", "Hf", "Si", "Si", "Si", "Si", "Hf", "Hf", "Si", "Si", "Si", "Si", "Hf", "Hf", "Si", "Si", "Si", "Si", "Hf", "Hf", "Si", "Si", "Si", "Si", "Hf", "Si", "Si", "Hf", "Si", "Si", "Rh", "Rh", "Rh", "Rh", "Rh", "Rh", "Rh", "Rh", "Rh", "Rh", "Rh", "Rh", "Rh", "Rh", "Rh", "Rh", "Rh", "Rh", "Rh", "Rh", "Rh", "Rh", "Rh", "Rh", "Rh", "Rh", "Rh", "Rh", "Rh", "Rh", "Rh", "Rh", "Rh", "Rh", "Rh", "Rh", "Rh", "Rh", "Rh", "Rh", "Rh", "Rh", "Rh", "Rh", "Rh", "Rh", "Rh", "Rh"], "positions_angstrom": [[0.655, 8.735, 5.807], [3.231, 13.056, 5.807], [0.662, 13.846, 5.5], [3.239, 7.946, 5.5], [0.725, 3.735, 5.818], [3.301, 3.53, 5.82], [1.899, 1.503, 6.955], [1.894, 6.382, 6.636], [1.949, 10.889, 6.901], [4.474, 5.761, 6.955], [4.47, 0.881, 6.636], [4.525, 10.902, 6.9], [3.26, 8.751, 8.207], [0.684, 13.039, 8.206], [3.286, 13.832, 8.241], [0.71, 7.957, 8.241], [3.227, 3.634, 8.236], [0.65, 3.629, 8.235], [4.534, 1.532, 9.508], [1.958, 5.732, 9.508], [4.534, 6.486, 9.508], [1.958, 0.777, 9.508], [4.534, 10.891, 9.508], [1.958, 10.899, 9.508], [0.586, 8.761, 10.816], [3.184, 13.066, 10.787], [0.555, 13.975, 10.745], [3.114, 7.804, 10.818], [0.689, 3.601, 10.875], [3.221, 3.592, 10.885], [1.967, 1.398, 12.26], [4.543, 5.736, 12.178], [2.072, 6.06, 13.265], [4.532, 1.222, 13.293], [2.0, 10.936, 11.965], [4.371, 10.909, 11.952], [3.193, 8.816, 13.192], [3.164, 13.36, 13.485], [3.3, 3.586, 13.378], [0.606, 13.016, 13.094], [0.586, 7.928, 13.355], [0.611, 3.548, 13.347], [4.49, 12.401, 15.29], [7.071, 12.385, 15.283], [5.847, 14.866, 15.083], [4.534, 17.288, 15.253], [8.386, 14.921, 15.217], [7.11, 17.24, 15.099], [5.812, 19.741, 15.059], [4.497, 22.129, 15.258], [8.422, 19.743, 15.158], [7.087, 22.161, 15.244], [5.76, 10.296, 13.772], [8.372, 10.099, 15.342], [4.536, 10.859, 17.462], [7.079, 10.86, 17.467], [5.801, 13.291, 17.451], [4.528, 15.696, 17.445], [8.379, 13.314, 17.469], [7.094, 15.721, 17.434], [5.816, 18.157, 17.441], [4.523, 20.551, 17.449], [8.383, 18.143, 17.449], [7.101, 20.548, 17.438], [5.8, 22.996, 17.429], [8.38, 23.003, 17.456], [4.519, 9.316, 19.598], [7.095, 9.316, 19.598], [5.807, 11.738, 19.598], [4.519, 14.159, 19.598], [8.384, 11.738, 19.598], [7.095, 14.159, 19.598], [5.807, 16.58, 19.598], [4.519, 19.001, 19.598], [8.384, 16.58, 19.598], [7.095, 19.001, 19.598], [5.807, 21.422, 19.598], [8.384, 21.422, 19.598], [4.519, 12.545, 21.785], [7.095, 12.545, 21.785], [5.807, 14.966, 21.785], [4.519, 17.387, 21.785], [8.384, 14.966, 21.785], [7.095, 17.387, 21.785], [5.807, 19.808, 21.785], [4.519, 22.229, 21.785], [8.384, 19.808, 21.785], [7.095, 22.229, 21.785], [5.807, 10.124, 21.785], [8.384, 10.124, 21.785]]}, "notes_on_the_results": {"warnings": ["The first layer has been pulled out of shape. For 1 of its 12 Rh, the nearest atom of the film's other layers is 3.93 Å away, against 2.66 Å as it was laid. Parting the film just behind that layer wasn't calculated.", "The ceramic itself would cleave for less than the work of adhesion, at 3.89 J/m².", "In every placing that PET-MAD tried, some atom left its layer, so this interface is not abrupt.", "By PET-MAD's energies of known phases, these two would react, by 0.67 eV an atom. This is their contact before any new phase has grown."]}, "run_times": ["search of a film's placings with PET-MAD (90 atoms): 60 s on 16 vCPUs (Intel Xeon).", "r²SCAN+rVV10 relaxation of a slab, 5 runs (42 to 90 atoms): 51 to 851 s each on 16 vCPUs (AMD EPYC, Intel Xeon)."]}